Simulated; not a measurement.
{"formula": "C8H16N2O3", "space_group": "P-1", "property": "electric field gradients and quadrupole couplings", "method": {"name": "r²SCAN+rVV10", "program": "dft", "known_error": "In our tests on 74 crystals, 83 quadrupole couplings of various elements lay typically 10% from the measured ones, and within 25% four times in five, though small ones can be far off."}, "notes": ["The gradients are for atoms at rest. Vzz is the tensor's principal value of largest size. A coupling is the size of eQVzz/h, for the isotope's tabulated quadrupole moment Q (Stone, IAEA, INDC(NDS)-0833, 2021). A site's number counts its element's sites in the structure's order.", "Our tests had no ²H, and no ¹⁴N in a molecule. Where water or a CH₃, NH₃ or NH₄ group turns, a measured coupling is an average, and can be far smaller.", "The remaining notes are on the crystal's structure and ground state.", "In a crystal of molecules, the gap in r²SCAN+rVV10 was typically 35 to 45% narrower than by G₀W₀ in our tests."], "caution": "Some of these results are doubtful; see the notes after them.", "structure": {"cell": {"a": 6.742, "b": 7.725, "c": 9.35, "alpha": 86.58, "beta": 79.83, "gamma": 72.39}, "sites": [["C", "2i", 0.0189, 0.0918, 0.2624], ["C", "2i", 0.1285, 1.014, 0.7657], ["C", "2i", 0.1461, 0.6225, 0.6044], ["C", "2i", 0.1901, 0.615, 0.8484], ["C", "2i", 0.2237, 0.0459, 0.1525], ["C", "2i", 0.2544, 0.4179, 0.7984], ["C", "2i", 0.2799, 0.4326, 0.6327], ["C", "2i", 0.3292, 0.972, 0.6536], ["H", "2i", 0.0637, 0.0518, 0.3696], ["H", "2i", 0.042, 0.1576, 0.7615], ["H", "2i", 0.0818, 0.64, 0.9517], ["H", "2i", 0.1654, 0.9844, 0.8756], ["H", "2i", 0.1269, 0.3601, 0.8398], ["H", "2i", 0.2034, 0.5788, 0.3181], ["H", "2i", 0.2282, 0.3349, 0.581], ["H", "2i", 0.2546, 0.3038, 0.1593], ["H", "2i", 0.2715, 0.6521, 0.1678], ["H", "2i", 0.2921, 1.0066, 0.5444], ["H", "2i", 0.3275, 0.6584, 0.858], ["H", "2i", 0.3972, 0.3356, 0.8362], ["H", "2i", 0.4207, 0.8286, 0.6545], ["H", "2i", 0.4309, 0.0504, 0.6748], ["H", "2i", 0.4438, 0.4191, 0.5835], ["H", "2i", 0.4513, 0.1493, 0.0431], ["O", "2i", 0.0987, 0.6873, 0.4866], ["O", "2i", 0.2565, 0.5409, 0.2166], ["O", "2i", 0.302, 0.8893, 0.1026], ["N", "2i", 0.086, 0.715, 0.7306], ["N", "2i", 0.3129, 0.1772, 0.1153]], "relaxed_in": "r²SCAN+rVV10", "starting_structure": "a measured one from the Crystallography Open Database"}, "values": {"sites": {"C1": {"Vzz_1e21_V_per_m2": 2.7, "asymmetry": 0.44}, "C2": {"Vzz_1e21_V_per_m2": 1.08, "asymmetry": 0.71}, "C3": {"Vzz_1e21_V_per_m2": 3.73, "asymmetry": 0.52}, "C4": {"Vzz_1e21_V_per_m2": 3.19, "asymmetry": 0.15}, "C5": {"Vzz_1e21_V_per_m2": 3.84, "asymmetry": 0.36}, "C6": {"Vzz_1e21_V_per_m2": 1.18, "asymmetry": 0.97}, "C7": {"Vzz_1e21_V_per_m2": 0.78, "asymmetry": 0.88}, "C8": {"Vzz_1e21_V_per_m2": 0.54, "asymmetry": 0.06}, "H1": {"Vzz_1e21_V_per_m2": 2.58, "asymmetry": 0.03, "isotope": "2H", "quadrupole_coupling_size_MHz": 0.178, "highest_NQR_line_MHz": 0.135}, "H2": {"Vzz_1e21_V_per_m2": 2.8, "asymmetry": 0.03, "isotope": "2H", "quadrupole_coupling_size_MHz": 0.193, "highest_NQR_line_MHz": 0.147}, "H3": {"Vzz_1e21_V_per_m2": 2.73, "asymmetry": 0.05, "isotope": "2H", "quadrupole_coupling_size_MHz": 0.189, "highest_NQR_line_MHz": 0.144}, "H4": {"Vzz_1e21_V_per_m2": 2.68, "asymmetry": 0.03, "isotope": "2H", "quadrupole_coupling_size_MHz": 0.186, "highest_NQR_line_MHz": 0.141}, "H5": {"Vzz_1e21_V_per_m2": 2.8, "asymmetry": 0.05, "isotope": "2H", "quadrupole_coupling_size_MHz": 0.194, "highest_NQR_line_MHz": 0.148}, "H6": {"Vzz_1e21_V_per_m2": 3.37, "asymmetry": 0.14, "isotope": "2H", "quadrupole_coupling_size_MHz": 0.233, "highest_NQR_line_MHz": 0.183}, "H7": {"Vzz_1e21_V_per_m2": 2.74, "asymmetry": 0.03, "isotope": "2H", "quadrupole_coupling_size_MHz": 0.19, "highest_NQR_line_MHz": 0.144}, "H8": {"Vzz_1e21_V_per_m2": 3.15, "asymmetry": 0.15, "isotope": "2H", "quadrupole_coupling_size_MHz": 0.218, "highest_NQR_line_MHz": 0.172}, "H9": {"Vzz_1e21_V_per_m2": 3.85, "asymmetry": 0.11, "isotope": "2H", "quadrupole_coupling_size_MHz": 0.266, "highest_NQR_line_MHz": 0.207}, "H10": {"Vzz_1e21_V_per_m2": 2.81, "asymmetry": 0.02, "isotope": "2H", "quadrupole_coupling_size_MHz": 0.194, "highest_NQR_line_MHz": 0.147}, "H11": {"Vzz_1e21_V_per_m2": 2.65, "asymmetry": 0.07, "isotope": "2H", "quadrupole_coupling_size_MHz": 0.183, "highest_NQR_line_MHz": 0.141}, "H12": {"Vzz_1e21_V_per_m2": 2.8, "asymmetry": 0.02, "isotope": "2H", "quadrupole_coupling_size_MHz": 0.194, "highest_NQR_line_MHz": 0.146}, "H13": {"Vzz_1e21_V_per_m2": 2.79, "asymmetry": 0.03, "isotope": "2H", "quadrupole_coupling_size_MHz": 0.193, "highest_NQR_line_MHz": 0.146}, "H14": {"Vzz_1e21_V_per_m2": 2.83, "asymmetry": 0.02, "isotope": "2H", "quadrupole_coupling_size_MHz": 0.196, "highest_NQR_line_MHz": 0.148}, "H15": {"Vzz_1e21_V_per_m2": 2.74, "asymmetry": 0.03, "isotope": "2H", "quadrupole_coupling_size_MHz": 0.19, "highest_NQR_line_MHz": 0.143}, "H16": {"Vzz_1e21_V_per_m2": 3.01, "asymmetry": 0.18, "isotope": "2H", "quadrupole_coupling_size_MHz": 0.208, "highest_NQR_line_MHz": 0.165}, "O1": {"Vzz_1e21_V_per_m2": -12.9, "asymmetry": 0.49, "isotope": "17O", "quadrupole_coupling_size_MHz": 8.01, "highest_NQR_line_MHz": 2.3}, "O2": {"Vzz_1e21_V_per_m2": -14.1, "asymmetry": 0.8, "isotope": "17O", "quadrupole_coupling_size_MHz": 8.73, "highest_NQR_line_MHz": 2.39}, "O3": {"Vzz_1e21_V_per_m2": -13.3, "asymmetry": 0.56, "isotope": "17O", "quadrupole_coupling_size_MHz": 8.21, "highest_NQR_line_MHz": 2.34}, "N1": {"Vzz_1e21_V_per_m2": -8.17, "asymmetry": 0.12, "Vzz_axis": "at 83° to its shortest bond (to C)", "isotope": "14N", "quadrupole_coupling_size_MHz": 4.04, "highest_NQR_line_MHz": 3.15}, "N2": {"Vzz_1e21_V_per_m2": -5.71, "asymmetry": 0.36, "Vzz_axis": "at 89° to the line to its nearest atom, an H", "isotope": "14N", "quadrupole_coupling_size_MHz": 2.82, "highest_NQR_line_MHz": 2.37}}}, "ground_state": {"method": "r²SCAN+rVV10", "program": "dft", "energy_above_hull_meV_per_atom": 88, "magnetic_order": "none"}, "notes_on_the_results": {"notes": ["By Löwdin's projections, N1's p orbital along the axis of Vzz holds 1.57 electrons, and the two across it 1.18 each on average; N2's p orbital along the axis of Vzz holds 1.61 electrons, and the two across it 1.30 each on average. These counts move charge from anions to cations, so they compare only between sites with like neighbours, and to about 0.03 electron. In our tests such counts followed large changes of a gradient, but not always those of about 10%.", "Where the asymmetry is near 1, Vzz's sign and axis say little.", "The remaining notes are on the crystal's structure and ground state.", "Its volume ends 9% smaller and its cell's a ends 6% shorter than in the measured structure from which it began. The calculation leaves out thermal and zero-point expansion."]}, "run_times": {"this_property": ["r²SCAN+rVV10 single point with electric field gradients (58 atoms, 90 k-points): 18 s on 16 vCPUs (AMD EPYC).", "r²SCAN+rVV10 single point (58 atoms, 90 k-points): 32 s on 16 vCPUs (AMD EPYC).", "Together these used 13 vCPU-minutes."]}}